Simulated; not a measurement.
{"formula": "Zr4CoAu", "space_group": "P4/mcc", "property": "magnetic ground state among collinear orders", "method": {"name": "r²SCAN", "program": "dft", "known_error": "On metals of V to Ni other than oxides and halides in our tests, it told rightly whether a magnet has a net moment or is an antiferromagnet in 82 of 96, made strong magnets' net moments 14% too large on average, and gave moments to 13 of 22 that have no magnetic order. Its competing phases and elements may have used any of our builds. Put on one zero, their energies agreed within 0.13 meV per atom in nine of ten, but about one magnetic run in fifty ended in another state."}, "notes": ["The values leave out spin–orbit coupling.", "r²SCAN puts the magnetic metals Cr, Fe and Co too low in energy beside many of their compounds, so one that has been made can seem unstable, most of all where that element is among its competing phases."], "structure": {"cell": {"a": 6.566, "c": 5.514}, "sites": [["Zr", "8m", 0.148, 0.3205, 0], ["Co", "2a", 0, 0, 0.25], ["Au", "2c", 0.5, 0.5, 0.25]], "relaxed_in": "r²SCAN", "starting_structure": "a calculated one from the Alexandria database"}, "values": {"magnetic_order": "none", "kind_of_order_is_decided_in_this_method": true, "net_moment_μB_per_formula_unit": 0.0}, "ground_state": {"method": "r²SCAN", "program": "dft", "energy_above_hull_meV_per_atom": 67}, "notes_on_the_results": {"notes": ["No lower state came from starting with parallel or opposed spins."]}}